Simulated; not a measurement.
{"formula": "La3PtSb", "space_group": "Pnma", "property": "Bader charges", "method": {"name": "r²SCAN+rVV10, with Bader's analysis of the density", "program": "our DFT code", "known_error": "In our tests on over 100 crystals, our DFT code's and VASP's mean charges of an element differed by 0.01 e in the median, and by about 0.3 e at most, in perchlorates, where our DFT code's match a calculation with all the electrons."}, "notes": ["Sites are numbered by element in the order of the structure's list, and are given only where an element's atoms differ by 0.05 e or more.", "A Bader charge is not an oxidation state: in a salt it's usually smaller, and in an alloy it also counts how the atoms share the space.", "Our own script averages the atoms' charges, and gives any maximum of the density on a bond between two like atoms of a non-metal or metalloid to those atoms.", "Electrons between the atoms, as in an electride, count as an atom's unless the density has a maximum there.", "The values leave out spin–orbit coupling."], "values": {"mean_charges_e": {"La": 1.29, "Pt": -2.13, "Sb": -1.74}, "charges_of_unlike_sites_e": {"La1": 1.29, "La2": 1.32, "La3": 1.26}, "mean_basin_volumes_Å3": {"La": 26.3, "Pt": 36.5, "Sb": 41.6}}, "structure": {"cell": {"a": 8.239, "b": 4.48, "c": 17.008}, "sites": [["La", "4c", 0.0164, 0.25, 0.0976], ["La", "4c", 0.1543, 0.25, 0.709], ["La", "4c", 0.3577, 0.25, 0.945], ["Pt", "4c", 0.2648, 0.25, 0.541], ["Sb", "4c", 0.1389, 0.25, 0.2982]], "relaxed_in": "r²SCAN+rVV10", "starting_structure": "a calculated one from the Alexandria database"}, "ground_state": {"method": "r²SCAN+rVV10", "program": "our DFT code", "energy_above_hull_meV_per_atom": 40, "magnetic_order": "none"}, "run_times": {"this_property": ["Our DFT code, r²SCAN+rVV10 single point with Bader charges (20 atoms, 144 k-points): 57 s on 16 vCPUs (Intel Xeon)."]}}